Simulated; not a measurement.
{"material": "amorphous Si₉₀Y₁₀ oxynitride with 48% N", "nominal_atomic_percent": {"N": 29.34, "O": 31.79, "Si": 34.98, "Y": 3.89}, "how_its_cells_were_made": "The learned potential PET-MAD-S 1.6 cooled 6 melts of about 102 atoms (starting temperature 3300 to 4100 K) at 74 to 90 K/ps, with its pressure corrected to DFT's, to 45% of their starting temperature, and then to 300 K in a few ps. VASP, in r²SCAN+rVV10 without spin, then relaxed each glass's atoms and volume at 0 K. Springs kept the hot anions from pairing. So fast a quench leaves more disorder than a real glass has, and the composition may really crystallise or unmix.", "cell": "Number 6 of 6. One cell's values scatter about the glass's.", "atoms_in_the_cell": {"N": 30, "O": 33, "Si": 36, "Y": 4}, "structure": {"method": "A learned potential's quench, last relaxed in r²SCAN+rVV10 by our DFT code.", "cubic_cell_side_angstrom": 10.706, "positions_angstrom": {"N": [[2.9, 0.77, 5.73], [7.59, 1.41, 4.83], [1.08, 5.04, 6.37], [3.8, 2.94, 3.98], [3.81, 9.42, 1.84], [0.78, 6.62, 0.58], [7.61, 9.25, 8.65], [3.63, 3.61, 6.44], [2.68, 8.17, 9.76], [8.06, 6.47, 8.93], [8.46, 1.41, 7.56], [9.49, 1.37, 2.9], [10.14, 6.11, 3.09], [1.13, 2.41, 5.45], [2.84, 5.99, 7.97], [4.3, 1.4, 1.51], [5.04, 0.11, 3.95], [1.4, 7.97, 6.35], [6.9, 0.07, 2.31], [10.18, 2.99, 9.56], [4.41, 8.97, 6.15], [6.16, 5.0, 10.46], [5.6, 5.95, 2.22], [6.85, 7.47, 6.68], [1.61, 9.92, 0.91], [9.77, 3.73, 4.29], [3.59, 5.77, 10.69], [2.16, 5.56, 2.44], [4.18, 10.54, 9.98], [1.27, 0.21, 3.45]], "O": [[6.0, 0.26, 6.76], [5.41, 4.55, 8.12], [0.45, 6.7, 8.69], [6.82, 7.52, 0.42], [4.06, 3.91, 1.56], [9.55, 8.27, 7.09], [9.83, 8.37, 4.55], [1.77, 3.28, 8.22], [7.76, 3.55, 9.0], [0.19, 10.34, 5.99], [9.45, 10.12, 1.01], [2.87, 9.24, 4.35], [7.08, 9.49, 4.9], [5.88, 4.94, 5.52], [8.25, 6.11, 4.83], [0.26, 0.47, 9.45], [8.28, 5.61, 1.49], [9.67, 3.7, 6.99], [0.23, 1.47, 0.88], [6.3, 2.75, 6.69], [3.27, 6.57, 5.16], [1.36, 4.22, 10.64], [5.78, 7.24, 4.52], [7.86, 7.72, 2.84], [10.59, 8.84, 9.92], [1.26, 8.16, 2.89], [9.87, 3.83, 1.35], [1.78, 2.55, 2.35], [2.6, 2.03, 10.22], [5.2, 7.26, 9.1], [5.28, 2.42, 9.77], [8.3, 1.67, 0.5], [7.82, 3.58, 2.95]], "Si": [[1.31, 6.5, 7.27], [2.96, 8.04, 5.52], [8.03, 7.83, 7.9], [6.61, 6.57, 9.81], [2.44, 4.43, 7.32], [9.69, 2.49, 0.43], [4.98, 10.68, 2.22], [6.0, 8.49, 5.56], [4.92, 5.15, 0.91], [3.97, 10.34, 5.13], [7.14, 1.39, 6.51], [6.77, 6.29, 5.44], [0.89, 6.67, 2.39], [3.62, 6.75, 9.32], [8.62, 2.48, 3.91], [2.12, 5.4, 0.77], [3.44, 2.6, 2.39], [2.1, 9.56, 2.6], [0.55, 1.47, 2.53], [5.27, 3.93, 6.65], [1.24, 0.68, 5.17], [0.16, 10.29, 0.11], [0.03, 3.77, 5.71], [9.04, 7.16, 3.81], [6.76, 0.14, 4.04], [7.06, 6.7, 1.82], [8.45, 0.51, 1.7], [10.61, 8.7, 5.91], [1.01, 7.69, 9.97], [9.02, 2.84, 8.2], [2.94, 2.48, 5.33], [9.17, 4.6, 2.72], [1.32, 2.89, 9.7], [4.11, 1.45, 10.49], [3.15, 9.52, 0.18], [6.16, 3.74, 9.34]], "Y": [[5.5, 9.63, 8.39], [9.47, 10.3, 8.21], [4.09, 5.27, 3.73], [9.62, 5.42, 10.25]]}}, "density": {"method": "The volume that VASP's r²SCAN+rVV10 gave after the learned potential's quench.", "known_error": "It was 4% from the measured density (root mean square) in 45 oxide glasses and dense films.", "g_per_cm3": 3.13}, "thermal_conductivity": {"method": "Calculated by the harmonic theory of Allen and Feldman, in r²SCAN+rVV10 without spin, by our plane-wave PAW DFT code. That relaxed the cell's atoms again at its volume, to 0.003 eV/Å, and found its force constants by perturbation theory, at 500 eV and Γ. They were interpolated to 4×4×4 wavevectors, with the long-ranged forces of the Born charges. A mode's diffusivity sums its couplings to the others by the heat flux, and we gave that sum's delta function a Gaussian's standard deviation of 1.6 meV, which is four spacings of the lower half of the modes. The modes have Bose–Einstein statistics, and the structure is frozen at every temperature. Anharmonicity, the long free paths of sound waves, any electrons' heat and a film's interfaces are left out.", "known_error": "It usually reads low, and it failed its check on films. For about 55 bulk oxide glasses at room temperature, it gave a median 0.8 of the measured value, and 0.65 to 1.1 for eight in ten. About a quarter of those were measured as diffusivities, which we multiplied by our own heat capacities. For 19 oxide and nitride films the median was 0.8 too, but that range was 0.5 to 1.6, and it predicted the changes between one laboratory's films no better than assuming none. In–Zn and In–Ga–Zn oxides read 0.45 to 0.75, and no oxide of Hf or Zr could be checked. Other temperatures are nearly unchecked, and the cold values can be much lower still, as Si₃N₄'s was at 100 K.", "at_300_k_w_per_m_k": 1.08, "along_x_y_and_z_at_300_k_w_per_m_k": [1.14, 1.11, 1.0], "by_temperature_w_per_m_k": {"100 K": 0.433, "150 K": 0.667, "200 K": 0.846, "250 K": 0.981, "300 K": 1.08, "400 K": 1.22, "500 K": 1.31, "600 K": 1.36}}, "dielectric_response": {"method": "Perturbation theory in r²SCAN+rVV10 by our DFT code, on a shifted 2×2×2 mesh, with the ions' part from the harmonic modes at Γ. One soft mode can dominate that part in a cell.", "known_error": "These weren't themselves checked against measurements. In 356 oxide cells both constants were a median 2% above those of a method in VASP, whose static constant erred by about 25% against measured oxides. That one was 1.6 to 1.8 times too high for five of nine films with much La or Zr, and only 0.4 to 0.6 of the four highest measured constants, those of Nb₂O₅, SrTa₂O₆, LaLuO₃ and a bismuth borate.", "electronic_dielectric_constant": 3.36, "static_dielectric_constant": 7.93, "mean_born_charges_e": {"N": -2.28, "O": -1.95, "Si": 3.29, "Y": 3.62}}, "run_times": ["r²SCAN+rVV10 relaxation, perturbation theory with a field and Allen–Feldman sums in our DFT code (103 atoms): 428 s on 16 vCPUs (AMD EPYC)."]}